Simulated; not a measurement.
{"formula": "RbNa2CrO4", "space_group": "I-42m", "property": "magnetic ground state among collinear orders", "method": {"name": "r²SCAN+U (U = 1 eV on Cr)", "program": "dft", "known_error": "On oxides and halides with a U in our tests, it told rightly whether a magnet has a net moment or is an antiferromagnet in 158 of 184, missed measured ordered moments by 0.3 μB on average, and gave an order to 10 of 11 that really have none. Its competing phases and elements may have used any of our builds. Put on one zero, their energies agreed within 0.13 meV per atom in nine of ten, but about one magnetic run in fifty ended in another state."}, "notes": ["The moments are spins alone, and a site's is that within a sphere whose radius is about 0.4 of its atom's shortest bond."], "caution": "Some of these results are doubtful; see the notes after them.", "structure": {"cell": {"a": 5.781, "c": 7.431}, "sites": [["Rb", "2a", 0, 0, 0], ["Na", "4d", 0, 0.5, 0.25], ["Cr", "2b", 0, 0, 0.5], ["O", "8i", 0.1685, 0.1685, 0.3647]], "relaxed_in": "r²SCAN+U (U = 1 eV on Cr)", "starting_structure": "a calculated one, made by putting other elements into a structure from the Materials Project or the Crystallography Open Database and relaxing it with the learned potential PET-OMat"}, "values": {"magnetic_order": "antiferromagnetic", "kind_of_order_is_decided_in_this_method": true, "net_moment_μB_per_formula_unit": 0.0, "site_moments_μB": {"Cr": [0.79, -0.79]}, "list_of_orders": [{"order": "the ground state's order (spins opposed in all of the Cr–Cr pairs at 5.52 Å, none at 5.78 Å and none at 7.43 Å)", "energy_meV_per_magnetic_atom": -1.6}, {"order": "spins opposed in half of the Cr–Cr pairs at 5.52 Å, all at 5.78 Å and all at 7.43 Å", "energy_meV_per_magnetic_atom": -1.4}, {"order": "spins opposed in half of the Cr–Cr pairs at 5.52 Å, all at 5.78 Å and none at 7.43 Å", "energy_meV_per_magnetic_atom": -1.4}, {"order": "spins opposed in half of the Cr–Cr pairs at 5.52 Å, half at 5.78 Å and all at 7.43 Å", "energy_meV_per_magnetic_atom": -1.1}, {"order": "parallel spins", "energy_meV_per_magnetic_atom": 0}]}, "ground_state": {"method": "r²SCAN+U", "program": "dft", "energy_above_hull_meV_per_atom": 6}, "notes_on_the_results": {"notes": ["By their coarse meshes of k-points, the list's energies can be several meV off.", "Spins are opposed in all of the Cr–Cr pairs at 5.52 Å and in none at 5.78 Å. The spins form alternating (001) layers, 3.7 Å apart.", "This is the lowest state found from seven collinear starts. The list's distances and energies, per Cr, are from rougher runs with fewer k-points, on the structure relaxed from parallel spins. With the full k-points, and relaxed only where that promised a gain, this state lies 1.6 meV per Cr below parallel spins. Relaxing this order promised next to no gain, so its structure is the one to which the parallel start relaxed. The list leaves out further states, from −0.8 up.", "The electrons with a U may settle in several states, and this is the lowest that a search found in this cell.", "In our tests on oxides of tetravalent or pentavalent Cr, so narrow a gap in r²SCAN with a U was typically a quarter of HSE06's. So it may be several times too narrow, though the only one that we could set against measurement was too wide."]}}